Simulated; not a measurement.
{"formula": "In3Ga3Sn8", "space_group": "Immm", "property": "Bader charges", "method": {"name": "r²SCAN, with Bader's analysis of the density", "program": "our DFT code", "known_error": "In our tests on over 100 crystals, our DFT code's and VASP's mean charges of an element differed by 0.01 e in the median, and by about 0.3 e at most, in perchlorates, where our DFT code's match a calculation with all the electrons."}, "notes": ["Sites are numbered by element in the order of the structure's list, and are given only where an element's atoms differ by 0.05 e or more.", "A Bader charge is not an oxidation state: in a salt it's usually smaller, and in an alloy it also counts how the atoms share the space.", "Our own script averages the atoms' charges, and gives any maximum of the density on a bond between two like atoms of a non-metal or metalloid to those atoms.", "Electrons between the atoms, as in an electride, count as an atom's unless the density has a maximum there.", "The values leave out spin–orbit coupling.", "The remaining notes are on the crystal's structure and ground state.", "r²SCAN puts grey tin, the reference for Sn, about 0.1 eV per atom too far below white tin, the metal (against the real difference in Mehl et al., arXiv:2010.07168). So a metal's formation energy can be about 0.1 eV too high for each Sn atom, as our fit to measured intermetallics also finds, with a wide scatter. That changes its energy above the hull only where elemental Sn is a competing phase."], "caution": "The crystal's structure or ground state is in some doubt; see the notes after the results.", "structure": {"cell": {"a": 4.261, "b": 11.953, "c": 14.371}, "sites": [["In", "2a", 0, 0, 0], ["In", "4i", 0, 0, 0.2324], ["Ga", "2d", 0.5, 0, 0.5], ["Ga", "4h", 0, 0.1332, 0.5], ["Sn", "8l", 0, 0.3445, 0.1593], ["Sn", "8l", 0, 0.3363, 0.3872]], "relaxed_in": "r²SCAN", "starting_structure": "a calculated one from the Alexandria database"}, "values": {"mean_charges_e": {"In": 0.18, "Ga": -0.06, "Sn": -0.04}, "charges_of_unlike_sites_e": {"Ga1": -0.15, "Ga2": -0.02, "Sn1": -0.01, "Sn2": -0.07}, "mean_basin_volumes_Å3": {"In": 26.2, "Ga": 19.8, "Sn": 28.5}}, "ground_state": {"method": "r²SCAN", "program": "our DFT code", "energy_above_hull_meV_per_atom": 135, "magnetic_order": "none"}, "notes_on_the_results": {"notes": ["The remaining notes are on the crystal's structure and ground state.", "The crystal's relaxation moved far from the starting structure."]}, "run_times": {"this_property": ["Our DFT code, r²SCAN single point with Bader charges (14 atoms, 288 k-points): 28 s on 16 vCPUs (Intel Xeon)."]}}